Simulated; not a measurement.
{"material": "amorphous Ge₂₃Si₁₀S₆₇", "family": "selector and phase-change alloys", "design": {"base": "S", "second": "Ge", "second_percent": 23, "third": "Si", "third_percent": 10, "fourth": null, "fourth_percent": 0}, "nominal_atomic_percent": {"Ge": 23.0, "S": 67.0, "Si": 10.0}, "method": "One cell of this glass, which learned potentials quenched from the melt and DFT then relaxed. One cell's values scatter about the glass's. The melts were cooled under a load, which was chosen to bring six trial glasses near their measured densities. So fast a quench leaves more disorder than a real glass has, and the composition may really crystallise or unmix. VASP then calculated the cells in r²SCAN+rVV10 at one k-point, without spin. A cell counts as relaxed if no force is over 0.15 eV/Å. A learned potential proposes how the ions follow a strain or a field, and directions in which it slides are pinned. That can leave one cell's modulus a fifth too high. The moduli are Voigt's averages, an upper bound. Neighbours are counted within 0.4 Å of the sum of their covalent radii but not across four-membered rings, and their means are over the atoms. The mean bond length averages each kind of bond's median. The formation energy is from the elements' crystals and molecules, whose runs had their own cutoff and k-meshes, with no correction. The electrons' responses are plain r²SCAN's. The spectrum is of independent electrons on a finer mesh, with the empty bands raised by HSE06's shift. Tauc's line is fitted where α is 100,000 to 400,000 per cm. The index is at 1550 nm, from that spectrum alone. The index leaves out the defects' absorption, below the Tauc gap or under 0.25 eV in r²SCAN. A nearly gapless cell's index can be a fifth from the others'.", "check_against_measurements": {"summary": "Against measurements on chalcogenide films and glasses, this method's mean error, and its root-mean-square error in a change, were: density 3% low and 4% (32 cases, and 1 with no value); Young's modulus 14% low and 20% (32 cases); index 7% high and 11% (18 cases); dielectric constant κ 4% high and 24% (8 cases, and 2 with no value); Tauc gap 22% low and 29% (27 cases). Over amorphous materials of all sorts, they were 1% high and 2% for 50 bond lengths, and 1% high and 13% for 53 coordination numbers. Between like materials the Tauc gap did no better than predicting no change. There were too few cases to judge dielectric constant κ. No formation energy or thermal conductivity was compared.", "properties": {"density": {"bar": "met", "least_change_taken_as_resolved": "10%"}, "Young's modulus": {"bar": "missed, with an error in a change of 20%, against a bar of 13% and 44% for predicting no change", "least_change_taken_as_resolved": "22%"}, "refractive index": {"bar": "missed, with an error in a change of 11%, against a bar of 3.5% and 22% for predicting no change", "least_change_taken_as_resolved": "13%"}, "mean bond length": {"bar": "missed, with an error in a change of 2.7% among films, against a bar of 2% and 22% for predicting no change", "least_change_taken_as_resolved": "4%"}, "mean coordination number": {"bar": "missed, with an error in a change of 13% (15% among films), against a bar of 10% and 69% for predicting no change", "least_change_taken_as_resolved": "17%"}}, "failed": {"Tauc gap, between like materials": "an error in a change of 29%, against a bar of 9% and 24% for predicting no change"}}, "atoms_in_the_cell": {"Ge": 23, "S": 67, "Si": 10}, "density_g_per_cm3": 2.369, "youngs_modulus_gpa": 13.716, "mean_coordination": 2.66, "mean_bond_length_angstrom": 2.205, "formation_energy_ev_per_atom": -0.381, "static_dielectric_constant": 6.967, "refractive_index": 1.992, "tauc_gap_ev": 2.254, "bulk_modulus_gpa": 10.428, "shear_modulus_gpa": 5.355, "electronic_dielectric_constant": 4.001, "hse06_gap_between_levels_at_gamma_ev": 1.586, "failures": [], "structure_from_the_learned_potential": {"cubic_cell_side_angstrom": 14.122, "positions_angstrom": {"Ge": [[3.792, 0.745, 5.696], [13.173, 3.781, 4.956], [2.592, 6.718, 11.224], [8.418, 8.791, 5.219], [8.926, 11.854, 0.544], [6.956, 10.152, 10.466], [10.987, 2.758, 2.813], [7.297, 2.691, 8.061], [0.05, 11.359, 5.837], [5.735, 5.098, 10.282], [13.123, 13.043, 8.618], [11.127, 6.813, 5.972], [6.617, 13.334, 1.434], [9.507, 3.778, 5.691], [4.257, 9.436, 11.968], [9.593, 4.165, 0.126], [1.414, 3.232, 10.258], [1.503, 13.968, 11.402], [3.93, 1.01, 9.057], [11.235, 10.166, 6.933], [12.045, 6.759, 13.329], [10.003, 0.664, 9.246], [2.51, 3.996, 5.383]], "S": [[6.936, 7.35, 6.067], [11.422, 2.356, 5.885], [8.572, 12.932, 2.467], [10.177, 7.819, 4.228], [12.216, 0.886, 9.176], [1.537, 4.8, 12.033], [5.74, 1.185, 1.935], [2.902, 5.997, 6.282], [13.135, 3.319, 2.796], [3.884, 6.145, 9.572], [9.085, 13.292, 7.901], [7.439, 4.649, 0.522], [3.392, 7.654, 13.031], [6.359, 12.226, 9.939], [1.563, 10.146, 1.1], [11.069, 8.547, 12.443], [13.792, 13.431, 6.552], [14.08, 4.42, 9.068], [3.403, 11.386, 12.53], [12.3, 9.426, 1.513], [9.706, 4.418, 3.586], [0.351, 1.754, 11.477], [8.908, 9.64, 0.887], [5.728, 3.39, 11.715], [10.873, 11.909, 13.604], [3.181, 3.109, 8.973], [7.24, 12.773, 13.519], [4.367, 2.89, 5.859], [4.167, 9.381, 5.989], [13.131, 5.938, 5.422], [9.127, 10.475, 10.271], [2.867, 13.949, 7.509], [0.022, 7.081, 14.067], [12.227, 10.654, 5.013], [1.128, 13.38, 13.538], [9.803, 5.419, 7.11], [12.119, 5.406, 11.542], [0.731, 2.809, 6.044], [6.135, 0.881, 8.617], [0.728, 7.608, 10.36], [9.313, 2.775, 9.028], [11.712, 8.109, 7.67], [7.738, 2.496, 5.854], [6.976, 9.7, 3.782], [10.904, 5.827, 0.881], [4.742, 7.053, 3.305], [5.868, 8.776, 9.094], [13.966, 10.281, 12.481], [2.244, 4.733, 3.286], [6.417, 4.71, 8.196], [10.933, 1.088, 4.353], [4.058, 9.552, 9.725], [1.639, 11.438, 4.299], [2.696, 0.557, 3.751], [5.584, 13.723, 5.118], [9.033, 10.41, 6.626], [11.97, 11.147, 8.845], [9.337, 3.742, 12.106], [9.274, 13.932, 11.144], [10.295, 2.151, 0.844], [3.696, 0.231, 11.119], [4.829, 12.145, 2.126], [7.125, 6.357, 11.452], [0.776, 12.466, 9.915], [1.471, 8.118, 3.877], [6.384, 9.505, 12.508], [1.038, 9.78, 7.071]], "Si": [[14.033, 5.698, 10.762], [13.985, 9.211, 0.217], [2.868, 6.56, 4.216], [7.381, 4.521, 12.515], [4.631, 13.961, 3.211], [1.49, 11.267, 13.412], [5.599, 8.374, 4.735], [2.178, 9.6, 5.25], [8.464, 12.473, 9.811], [10.834, 9.834, 0.025]]}}, "structure_relaxed_by_dft": {"cubic_cell_side_angstrom": 14.217, "positions_angstrom": {"Ge": [[3.711, 0.7, 5.542], [13.157, 3.859, 4.963], [2.728, 6.795, 11.215], [8.263, 8.858, 5.234], [9.247, 11.867, 0.725], [6.99, 10.271, 10.623], [10.935, 2.888, 2.756], [7.208, 2.551, 7.961], [14.026, 11.471, 5.68], [5.816, 5.146, 10.068], [13.124, 13.166, 8.438], [10.969, 6.849, 6.028], [6.823, 13.299, 1.472], [9.424, 3.796, 5.644], [4.303, 9.587, 12.221], [9.709, 4.323, 14.143], [1.385, 3.212, 10.169], [1.38, 13.797, 11.545], [3.782, 0.954, 8.952], [11.098, 10.259, 6.888], [12.304, 6.859, 13.345], [10.029, 0.639, 9.225], [2.426, 3.991, 5.353]], "S": [[6.712, 7.515, 6.14], [11.386, 2.432, 5.82], [8.74, 12.943, 2.619], [10.009, 7.82, 4.264], [12.207, 0.946, 8.994], [1.644, 4.859, 11.938], [5.881, 1.045, 1.875], [2.877, 5.954, 6.317], [13.075, 3.538, 2.782], [3.963, 6.261, 9.479], [8.989, 13.357, 7.971], [7.562, 4.916, 0.177], [3.514, 7.635, 13.074], [6.455, 12.397, 10.266], [1.991, 9.655, 1.285], [11.421, 8.763, 12.624], [13.532, 13.55, 6.269], [0.01, 4.581, 9.004], [3.563, 11.513, 12.995], [12.674, 9.325, 1.68], [9.627, 4.519, 3.557], [0.386, 1.768, 11.38], [9.289, 9.652, 1.067], [5.894, 3.485, 11.556], [11.248, 11.984, 13.987], [3.178, 3.122, 8.9], [7.596, 12.726, 13.698], [4.292, 2.862, 5.64], [3.974, 9.581, 5.904], [13.017, 5.952, 5.675], [9.172, 10.504, 10.303], [2.65, 14.12, 7.313], [0.165, 7.026, 14.122], [12.098, 10.591, 4.94], [1.481, 13.212, 0.736], [9.624, 5.417, 7.11], [12.316, 5.583, 11.506], [0.622, 2.821, 6.003], [6.01, 0.767, 8.438], [0.86, 7.736, 10.409], [9.164, 2.711, 9.049], [11.49, 8.188, 7.707], [7.785, 2.344, 5.771], [6.87, 9.705, 3.711], [11.048, 5.908, 0.752], [4.534, 7.18, 3.321], [5.784, 9.043, 9.195], [0.159, 10.498, 12.98], [2.077, 4.812, 3.297], [6.314, 4.583, 7.966], [10.939, 1.188, 4.261], [4.024, 9.778, 9.965], [1.315, 11.405, 4.057], [2.729, 0.358, 3.556], [5.58, 13.816, 5.084], [8.885, 10.52, 6.576], [11.893, 11.282, 8.717], [9.534, 3.802, 12.006], [9.56, 13.927, 11.183], [10.264, 2.295, 0.764], [3.619, 0.01, 10.883], [5.032, 12.101, 2.104], [7.366, 6.387, 11.064], [0.711, 12.651, 9.513], [1.197, 8.047, 4.083], [6.486, 9.483, 12.634], [0.878, 10.038, 7.028]], "Si": [[0.04, 5.805, 10.728], [0.17, 9.135, 0.373], [2.712, 6.602, 4.288], [7.566, 4.637, 12.274], [4.709, 13.936, 3.122], [1.764, 11.387, 14.191], [5.417, 8.499, 4.728], [1.948, 9.71, 5.198], [8.544, 12.531, 9.927], [11.237, 9.889, 0.228]]}}, "run_times": ["melt and quench on a learned NEP in LAMMPS, and an anneal on PET-MAD-S 1.6, 6 runs (100 atoms): 1,232 to 1,411 s each on 4 vCPUs (AMD EPYC).", "r²SCAN+rVV10 relaxation in VASP, 6 runs (100 atoms): 283 to 2,435 s each on 16 vCPUs (AMD EPYC).", "r²SCAN response to a field in VASP, 4 runs (100 atoms): 799 to 3,247 s each on 16 vCPUs (AMD EPYC, Intel Xeon).", "r²SCAN+rVV10 force constants in VASP, 4 runs (100 atoms): 664 to 1,043 s each on 16 vCPUs (AMD EPYC).", "r²SCAN+rVV10 elastic constants in VASP, 6 runs (100 atoms): 967 to 2,715 s each on 16 vCPUs (AMD EPYC, Intel Xeon).", "HSE06 levels in VASP, 4 runs (100 atoms): 170 to 232 s each on 16 vCPUs (AMD EPYC).", "r²SCAN optical spectrum in VASP, 4 runs (100 atoms): 602 to 845 s each on 16 vCPUs (AMD EPYC)."]}